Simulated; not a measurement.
{"formula": "AgCuCdGeSe4", "space_group": "I-4", "property": "self-trapping of a carrier as a small polaron", "of": {"carrier": "electron"}, "method": {"name": "r²SCAN+rVV10 supercell at one k-point, searched from several distortions in PBEsol, with the carrier's self-interaction avoided by taking its energy from an orbital of the distorted, neutral cell and its forces from a run with a twentieth of it", "program": "VASP 6.6.1, with our DFT code for the permittivities", "known_error": "In 34 cases in oxides and halides, of which only three were free holes, it agreed with measurement on whether a carrier traps itself."}, "notes": ["A starting distortion around a single atom was calculated for Ge, and for no other element.", "Only a few of the crystal's bonds and sites were distorted, so a trap elsewhere isn't ruled out.", "The remaining notes are on the crystal's structure and ground state.", "r²SCAN+rVV10 puts Cu's and Ag's filled d levels too high, so such a compound's gap is typically 0.6 to 1.1 eV too narrow, and can close."], "structure": {"cell": {"a": 5.863, "c": 11.303}, "sites": [["Ag", "2a", 0, 0, 0], ["Cu", "2b", 0, 0, 0.5], ["Cd", "2c", 0, 0.5, 0.25], ["Ge", "2d", 0, 0.5, 0.75], ["Se", "8g", 0.2134, 0.2544, 0.6222]], "relaxed_in": "r²SCAN+rVV10", "starting_structure": "a calculated one from the Open Quantum Materials Database"}, "values": {"trapping_energy_eV": 0.0}, "ground_state": {"method": "r²SCAN+rVV10", "program": "our DFT code", "energy_above_hull_meV_per_atom": 13, "magnetic_order": "none"}, "notes_on_the_results": {"notes": ["The supercell has 48 atoms, and its images lie 10.9 Å apart. In that cell, at one mean-value k-point, away from Γ, VASP relaxed one starting distortion with PBEsol, in which it never bound the electron, and then that one with r²SCAN+rVV10. In r²SCAN+rVV10, at that k-point, the undistorted cell's lowest empty orbital is 55% on Se, 19% on Ge, 11% on Cu, 9% on Cd and 5% on Ag, counting only what lies within spheres about the atoms, which would miss much of it if it is s-like.", "No self-trapped electron was found. From the likeliest starting structure it spread too far to count as localised in both functionals, even when the forces that it exerts on the atoms were artificially increased. So the trapping energy is given as 0. A large polaron, wider than the cell, isn't ruled out."]}, "run_times": {"this_property": ["Our DFT code, r²SCAN single point, 2 runs (8 atoms): 11 s (4×4×4 k-mesh) and 22 s (200 k-points) on 4 vCPUs (AMD EPYC).", "Our DFT code, r²SCAN single point with band energies, 2 runs (8 atoms, 128 k-points): 16 s (bands at 3 k-points) and 35 s (bands at 97 k-points) on 4 vCPUs (AMD EPYC).", "Our DFT code, r²SCAN DFPT permittivity and Born charges with their ground state (8 atoms, 4×4×4 k-mesh): 3.6 min on 16 vCPUs (AMD EPYC).", "Our DFT code, r²SCAN DFPT Γ-point phonons with their ground state (8 atoms, 4×4×4 k-mesh): 11 min on 16 vCPUs (AMD EPYC)."]}}